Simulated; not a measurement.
{"material": "amorphous La₃₅Sc₂₆Ti₂₃Zr₁₆ oxide", "nominal_atomic_percent": {"La": 12.99, "O": 62.89, "Sc": 9.65, "Ti": 8.53, "Zr": 5.94}, "how_its_cells_were_made": "The learned potential PET-MAD-S 1.6 cooled 6 melts of about 99 atoms (starting temperature 3800 to 4300 K) at 85 to 94 K/ps, with its pressure corrected to DFT's, to 45% of their starting temperature, and then to 300 K in a few ps. VASP, in r²SCAN+rVV10 without spin, then relaxed each glass's atoms and volume at 0 K. Springs kept the hot anions from pairing. So fast a quench leaves more disorder than a real glass has, and the composition may really crystallise or unmix.", "cell": "Number 1 of 6. One cell's values scatter about the glass's.", "atoms_in_the_cell": {"La": 13, "O": 63, "Sc": 9, "Ti": 9, "Zr": 6}, "structure": {"method": "A learned potential's quench, last relaxed in r²SCAN+rVV10 by our DFT code.", "cubic_cell_side_angstrom": 11.241, "positions_angstrom": {"La": [[10.14, 8.58, 8.36], [3.07, 5.92, 4.92], [4.56, 4.6, 8.86], [7.39, 6.64, 6.28], [6.3, 0.03, 8.7], [1.33, 6.2, 9.75], [2.43, 10.54, 8.29], [6.59, 3.13, 0.41], [11.09, 9.33, 4.31], [7.94, 2.63, 6.13], [0.54, 6.32, 2.04], [8.5, 7.68, 0.25], [7.14, 11.0, 1.07]], "O": [[0.55, 2.0, 5.5], [4.75, 11.16, 1.95], [8.67, 1.45, 9.06], [4.46, 4.8, 3.42], [7.29, 4.28, 2.31], [10.96, 2.15, 10.53], [6.67, 0.38, 6.28], [4.28, 9.73, 7.06], [9.37, 2.74, 4.17], [1.87, 4.64, 3.02], [11.13, 2.52, 7.94], [0.95, 4.63, 5.64], [0.95, 10.54, 6.13], [8.42, 6.84, 9.03], [9.34, 6.63, 2.0], [0.68, 4.47, 0.15], [1.78, 8.8, 9.7], [8.9, 4.03, 7.93], [9.53, 5.45, 5.3], [5.24, 2.52, 2.4], [10.44, 11.22, 3.06], [8.15, 9.84, 7.75], [10.97, 10.8, 8.65], [5.5, 9.68, 3.85], [7.46, 6.98, 3.91], [10.74, 7.85, 10.7], [0.32, 6.57, 7.68], [4.55, 8.22, 1.33], [5.85, 2.5, 4.91], [3.41, 8.3, 4.35], [2.4, 1.65, 1.06], [11.15, 2.16, 2.19], [7.16, 4.61, 4.88], [2.09, 4.0, 8.9], [6.45, 5.02, 10.37], [2.58, 1.47, 6.97], [8.65, 9.6, 4.37], [10.42, 4.48, 2.64], [0.3, 8.7, 2.02], [4.45, 10.04, 9.98], [3.69, 6.65, 9.61], [7.43, 8.9, 1.88], [2.72, 1.12, 9.76], [7.55, 0.68, 3.26], [3.65, 3.67, 0.05], [4.87, 7.0, 6.13], [9.94, 7.93, 6.14], [8.52, 10.07, 10.65], [8.95, 4.05, 10.51], [3.56, 3.95, 6.54], [0.13, 10.75, 0.29], [6.72, 8.82, 5.75], [6.58, 5.07, 7.79], [9.28, 0.5, 5.99], [4.09, 0.54, 5.03], [8.72, 1.76, 1.12], [2.01, 7.35, 0.52], [2.22, 2.19, 3.6], [5.56, 2.19, 8.04], [0.74, 7.04, 4.52], [2.6, 9.98, 0.8], [1.96, 10.57, 3.39], [5.81, 1.04, 10.85]], "Sc": [[5.52, 0.76, 3.74], [10.0, 0.21, 10.28], [2.14, 0.64, 4.96], [10.28, 3.39, 0.81], [10.95, 0.7, 6.92], [3.85, 0.35, 0.09], [0.99, 0.4, 1.94], [4.49, 2.07, 6.41], [3.28, 3.3, 2.2]], "Ti": [[7.96, 10.4, 6.06], [9.27, 1.36, 2.95], [0.82, 9.01, 0.3], [10.99, 6.37, 5.92], [4.78, 8.76, 5.65], [9.73, 2.88, 9.13], [7.21, 8.75, 3.7], [5.95, 3.88, 3.63], [7.84, 5.13, 9.14]], "Zr": [[0.47, 3.3, 3.87], [3.65, 8.3, 10.8], [1.62, 3.27, 7.01], [1.91, 2.78, 10.61], [3.72, 9.48, 2.64], [8.68, 5.29, 3.42]]}}, "density": {"method": "The volume that VASP's r²SCAN+rVV10 gave after the learned potential's quench.", "known_error": "It was 4% from the measured density (root mean square) in 45 oxide glasses and dense films.", "g_per_cm3": 4.91}, "thermal_conductivity": {"method": "Calculated by the harmonic theory of Allen and Feldman, in r²SCAN+rVV10 without spin, by our plane-wave PAW DFT code. That relaxed the cell's atoms again at its volume, to 0.003 eV/Å, and found its force constants by perturbation theory, at 500 eV and Γ. They were interpolated to 4×4×4 wavevectors, with the long-ranged forces of the Born charges. A mode's diffusivity sums its couplings to the others by the heat flux, and we gave that sum's delta function a Gaussian's standard deviation of 1.1 meV, which is four spacings of the lower half of the modes. The modes have Bose–Einstein statistics, and the structure is frozen at every temperature. Anharmonicity, the long free paths of sound waves, any electrons' heat and a film's interfaces are left out.", "known_error": "It usually reads low, and it failed its check on films. For about 55 bulk oxide glasses at room temperature, it gave a median 0.8 of the measured value, and 0.65 to 1.1 for eight in ten. About a quarter of those were measured as diffusivities, which we multiplied by our own heat capacities. For 19 oxide and nitride films the median was 0.8 too, but that range was 0.5 to 1.6, and it predicted the changes between one laboratory's films no better than assuming none. In–Zn and In–Ga–Zn oxides read 0.45 to 0.75, and no oxide of Hf or Zr could be checked. Other temperatures are nearly unchecked, and the cold values can be much lower still, as Si₃N₄'s was at 100 K.", "cautions": ["Some of these results are doubtful; see the notes after them."], "at_300_k_w_per_m_k": 0.796, "along_x_y_and_z_at_300_k_w_per_m_k": [0.779, 0.79, 0.819], "by_temperature_w_per_m_k": {"100 K": 0.394, "150 K": 0.547, "200 K": 0.66, "250 K": 0.74, "300 K": 0.796, "400 K": 0.866, "500 K": 0.905, "600 K": 0.928}, "notes_on_the_results": {"cautions": ["In this cell, some interpolated modes away from Γ are imaginary, and are left out.", "In this cell, halving or doubling the Gaussian changes the value at 100 K by 11%."]}}, "dielectric_response": {"method": "Perturbation theory in r²SCAN+rVV10 by our DFT code, on a shifted 2×2×2 mesh, with the ions' part from the harmonic modes at Γ. One soft mode can dominate that part in a cell.", "known_error": "These weren't themselves checked against measurements. In 356 oxide cells both constants were a median 2% above those of a method in VASP, whose static constant erred by about 25% against measured oxides. That one was 1.6 to 1.8 times too high for five of nine films with much La or Zr, and only 0.4 to 0.6 of the four highest measured constants, those of Nb₂O₅, SrTa₂O₆, LaLuO₃ and a bismuth borate.", "electronic_dielectric_constant": 4.27, "static_dielectric_constant": 21.5, "mean_born_charges_e": {"La": 4.27, "O": -2.49, "Sc": 3.68, "Ti": 4.28, "Zr": 4.93}}, "run_times": ["r²SCAN+rVV10 relaxation, perturbation theory with a field and Allen–Feldman sums in our DFT code (100 atoms): 662 s on 16 vCPUs (AMD EPYC)."]}